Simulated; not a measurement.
{"formula": "CrSn(SO4)2", "space_group": "C2/m", "property": "magnetocrystalline anisotropy and orbital moments", "method": {"name": "r²SCAN with spin–orbit coupling, in the projected form, by second variation", "program": "dft", "known_error": "Our tests hardly cover such a crystal, and so don't give its error. r²SCAN has no unique form for spins that can tilt. On 60 random magnets with small cells, in the DFT code but with older PAW data and coarser k-meshes, the spin–orbit part in its multicollinear form, which we trust less, differed from the projected form's by a median of 21%, and had the other sign for 6. In the projected form, second variation came within 10% of self-consistent runs for 56 of the 58 of those that had both."}, "notes": ["These values belong to the calculated collinear order, which may well not be the real one, and another order would have others.", "In the calculated order, spins are opposed in half of the Cr–Cr pairs at 4.96 Å and in all at 5.21 Å. The real crystal's pattern can be another.", "Spin–orbit coupling is added to the collinear state by second variation. In r²SCAN the spin moments within atomic spheres are Cr ±3.22 μB. This calculation leaves out the U, so its moments and gap differ from the ground state's. Without spin–orbit coupling, and on a rough k-mesh, the gap is about 1.1 eV.", "None of the insulators with first-row d³ or high-spin d⁵ ions that we set against measurement had a measured anisotropy over 0.3 meV per magnetic atom. Where the calculated one was larger, PBE and r²SCAN have differed by as much as a factor of two or three.", "The anisotropy is for 0 K, and includes the dipolar energy. We haven't tested the orbital moments against measurements.", "The remaining notes are on the crystal's structure and ground state.", "In our tests on oxides, the gap in r²SCAN with a U missed measured ones by 0.5 eV on average, and was about as often too wide as too narrow.", "r²SCAN+U can choose the wrong magnetic order, or give one to a crystal that really has none."], "caution": "Some of these results are doubtful; see the notes after them.", "structure": {"cell": {"a": 8.439, "b": 5.21, "c": 7.381, "beta": 91.99}, "sites": [["Cr", "2a", 0, 0, 0], ["Sn", "2c", 0, 0, 0.5], ["S", "4i", 0.3705, 0, 0.7748], ["O", "4i", 0.26, 0, 0.9194], ["O", "4i", 0.2975, 0, 0.59], ["O", "8j", 0.0241, 0.2663, 0.2109]], "relaxed_in": "r²SCAN+U (U = 1 eV on Cr)", "starting_structure": "a calculated one from the Alexandria database"}, "values": {"anisotropy_constant_MJ_per_m3": 0.47, "anisotropy_energy_meV_per_magnetic_atom": 0.47, "easy_axis": "[1 −0.05 −0.16]", "hard_axis": "[0.03 1 0.06]", "direction_is_clear_of_the_known_error": null, "orbital_moments_μB": {"spins along [1 −0.05 −0.16]": {"Cr": -0.037}, "spins along [0.15 −0.13 1]": {"Cr": -0.012}}}, "ground_state": {"method": "r²SCAN+U", "program": "dft", "energy_above_hull_meV_per_atom": 171, "magnetic_order": "antiferromagnetic"}, "notes_on_the_results": {"notes": ["These values may be far off, even in sign, since it is an insulator whose Cr has 4 of one spin's d orbitals, and none of the other's, over 80% full.", "The easiest direction comes out as [1 −0.05 −0.16]. Spins along [0.15 −0.13 1] cost 0.47 meV per magnetic atom more, and along [0.03 1 0.06], the hardest, 0.51. The barrier between the first two is K = 0.47 MJ/m³. The order has less symmetry than the crystal, and this is for the domain whose spins are reversed by the shortest step along [110] and kept by that along [1 −1 0].", "In meV per magnetic atom, the energy along [0.15 −0.13 1] less that along [1 −0.05 −0.16] is made of +0.47 from spin–orbit coupling in second variation and +0.00 from the dipolar fields between the atoms (without a sample's shape). Half the change in each element's spin–orbit energy is Cr +0.48, Sn +0.00, S +0.00, O −0.01. That splits what two elements cause together equally between them, and would add up to the first part if second order were exact.", "Orbital moments are means over a site's atoms, projected on orthogonalised (Löwdin) atomic orbitals, in second variation, and positive where parallel to the atom's spin.", "The dipolar part is summed over the spin density of the run without spin–orbit coupling. It leaves out each atom's field on itself, taking an atom to be all the points that lie nearest to it. With touching spheres as the atoms, it would be +0.02 meV per magnetic atom, in place of +0.00.", "In its projected form, r²SCAN sees the spin density only along the direction that is being tested, so a tilt of the spins away from that direction has no exchange field.", "The finest k-mesh has 360 points, with a smearing of 0.05 eV. The directions are compared by their free energies at that smearing. The PAW data and the cutoff, of 594 eV, are the defaults of the DFT code."]}, "run_times": {"this_property": ["r²SCAN single point (24 atoms, 45 k-points, spin-polarised): 24 s on 4 vCPUs (Intel Xeon).", "NumPy and SciPy, dipolar sum over the spin density: 12 s on 4 vCPUs (Intel Xeon).", "r²SCAN single point with force-theorem magnetic anisotropy, continued from the converged state (24 atoms, 45 k-points, 360-point k-mesh for the non-self-consistent bands, spin-polarised): 5.1 min on 4 vCPUs (Intel Xeon).", "Together these used 23 vCPU-minutes."]}}